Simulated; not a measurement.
{"formula": "CsV2O5", "space_group": "P2_1/c", "property": "magnetic ground state among collinear orders", "method": {"name": "r²SCAN+U (U = 1 eV on V)", "program": "dft", "known_error": "On oxides and halides with a U in our tests, it told rightly whether a magnet has a net moment or is an antiferromagnet in 158 of 184, missed measured ordered moments by 0.3 μB on average, and gave an order to 10 of 11 that really have none. Its competing phases and elements may have used one too. Put on one zero, their energies agreed within 0.13 meV per atom in nine of ten, but about one magnetic run in fifty ended in another state."}, "notes": ["The moments are spins alone, and a site's is that within a sphere whose radius is about 0.4 of its atom's shortest bond.", "A label such as V2 counts that element's sites, in the structure's order.", "A U can give moments to a compound with one d electron that really has none, as it does the metal SrVO₃, and VO₂, whose ions really pair."], "caution": "Some of these results are doubtful; see the notes after them.", "structure": {"cell": {"a": 7.206, "b": 9.827, "c": 7.8, "beta": 90.81}, "sites": [["Cs", "4e", 0.1064, 0.1242, 0.2276], ["V", "4e", 0.3775, 0.7054, 0.5116], ["V", "4e", 0.385, 0.0234, 0.6641], ["O", "4e", 0.169, 0.6799, 0.5832], ["O", "4e", 0.1782, 0.077, 0.6192], ["O", "4e", 0.3878, 0.6294, 0.3127], ["O", "4e", 0.4316, 0.6141, 0.9793], ["O", "4e", 0.4567, 0.1327, 0.859]], "relaxed_in": "r²SCAN+U (U = 1 eV on V)", "starting_structure": "a calculated one from the Materials Project"}, "values": {"magnetic_order": "antiferromagnetic", "kind_of_order_is_decided_in_this_method": true, "net_moment_μB_per_formula_unit": 0.0, "site_moments_μB": {"V2": [0.67, -0.67], "O2": [0.09, -0.09]}, "list_of_orders": [{"order": "the ground state's order (spins opposed in none of the V2–V2 pairs at 3.10 Å, half at 5.35 Å and all at 6.09 Å)", "energy_meV_per_magnetic_atom": -1.3}, {"order": "spins opposed in none of the V2–V2 pairs at 3.10 Å, half at 5.35 Å and none at 6.09 Å", "energy_meV_per_magnetic_atom": -1.3}, {"order": "spins opposed in none of the V2–V2 pairs at 3.10 Å, none at 5.35 Å and all at 6.09 Å", "energy_meV_per_magnetic_atom": 0.0}, {"order": "parallel spins", "energy_meV_per_magnetic_atom": 0}, {"order": "spins opposed in all of the V2–V2 pairs at 3.10 Å, none at 5.35 Å and all at 6.09 Å", "energy_meV_per_magnetic_atom": 1.1}]}, "ground_state": {"method": "r²SCAN+U", "program": "dft", "energy_above_hull_meV_per_atom": 0}, "notes_on_the_results": {"notes": ["By their coarse meshes of k-points, the list's energies can be several meV off.", "Spins are parallel out to 3.10 Å, and opposed in half of the V2–V2 pairs at 5.35 Å and in all at 5.49 Å. The spins form alternating (111) layers, 4.6 Å apart.", "This is the lowest state found from 14 collinear starts. The list's distances and energies, per magnetic atom, are from rougher runs with fewer k-points, on the structure relaxed from parallel spins. With the full k-points, and relaxed only where that promised a gain, this state lies 1.3 meV per magnetic atom below parallel spins. Relaxing this order promised next to no gain, so its structure is the one to which the parallel start relaxed. The list leaves out further states, from +1.1 up. The atoms that count as magnetic here are half of the V.", "The electrons with a U may settle in several states, and this is the lowest that a search found in this cell."]}}